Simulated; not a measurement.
{"formula": "TaNbInC", "space_group": "P-3m1", "property": "plasma frequency and Fermi velocity", "method": {"name": "r²SCAN", "program": "The DFT code and BoltzTraP2 26.3.1", "known_error": "In our tests on 28 metals, its plasma frequencies missed the measured ones by 13% in the median and were mostly too high, most of all in the magnets Fe and FeSn, at 1.7 and 2.6 times the measured."}, "notes": ["BoltzTraP2 interpolated the bands from 423 irreducible k-points. The sums over the Fermi surface are at 300 K, without spin–orbit coupling. The plasma frequency is Drude's, unscreened. All electrons are taken to have one mean free path λ, which isn't calculated. Correlations that make electrons heavier are left out."], "structure": {"cell": {"a": 3.164, "c": 14.45}, "sites": [["Ta", "2d", "1/3", "2/3", 0.0828], ["Nb", "2d", "1/3", "2/3", 0.4168], ["In", "2d", "1/3", "2/3", 0.7501], ["C", "1a", 0, 0, 0], ["C", "1b", 0, 0, 0.5]], "relaxed_in": "r²SCAN", "starting_structure": "a calculated one from the Open Quantum Materials Database"}, "values": {"plasma_frequency_eV": 4.3, "rms_fermi_velocity_1e5_m_per_s": 5.17, "resistivity_times_mean_free_path_1e-16_ohm_m2": 15.1, "lowest_plasma_frequency_eV": 3.01, "highest_plasma_frequency_eV": 4.82, "resistivity_times_mean_free_path_along_best_axis_1e-16_ohm_m2": 12.5, "resistivity_times_mean_free_path_along_worst_axis_1e-16_ohm_m2": 25.1}, "ground_state": {"method": "r²SCAN", "program": "dft", "energy_above_hull_meV_per_atom": 30, "magnetic_order": "none"}, "notes_on_the_results": {"notes": ["The plasma frequency is 4.82 eV in the ab plane and 3.01 along c, with a root mean square of 4.30. On their own k-mesh, these sums have 0.41 states per eV and atom at the Fermi level.", "The resistivity times λ is 12.5 × 10⁻¹⁶ Ω m² in the ab plane and 25.1 along c, with a harmonic mean of 15.1."]}, "run_times": {"this_property": ["r²SCAN single point with band energies (8 atoms, 441 k-points, bands at 100 k-points): 16 s on 4 vCPUs (Intel Xeon).", "r²SCAN single point with band energies, 4 runs (8 atoms, 441 k-points): from 11 s (bands at 181 k-points) to 27 s (bands at 320 k-points) on 16 vCPUs (Intel Xeon), summing to 72 s.", "BoltzTraP2, band interpolation and Boltzmann transport, 3 runs (8 atoms, 5 bands): from 6 s (181 irreducible k-points) to 8 s (100 irreducible k-points) on 4 vCPUs (AMD EPYC), summing to 21 s.", "Together these used 22 vCPU-minutes."]}}